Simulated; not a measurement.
{"formula": "Y3Mg7", "space_group": "C2/m", "property": "optical response and colour of a metal", "method": {"name": "r²SCAN", "program": "dft", "known_error": "In our tests on 21 metals, its reflectance near 633 nm missed the measured one by 4 percentage points in the median, but by 19 to 28 in copper, TiN and AuAl₂, and in an earlier test by 38 in VN."}, "notes": ["The spectrum is that of independent particles, without local fields or spin–orbit coupling. The free electrons' damping isn't calculated, but taken as 0.1 eV. The transitions between bands are smeared by 0.1 eV, and their lifetimes, which would smooth peaks and dips, are left out.", "A reflectance is a flat surface's at normal incidence, and the colour is that of its mirror reflection in daylight. They and ε are means over polarisations. The film is free-standing and has that mean ε, and the sunlight is AM1.5G. The sphere is far smaller than the wavelength, and a value for a range is a mean over photon energy.", "The lowest plasmon is taken as the first energy at which ε₁ rises through zero with an ε₂ under 2, or under 5 if that zero is sharp. The strongest peak of energy loss can lie far higher. Over 8 eV ε₁ often grazes zero, so the plasmon can be many eV wide, and another zero could have counted. Its energy hasn't been tested against measurement."], "values": {"unscreened_plasma_energy_of_free_electrons_eV": 3.07, "least_unscreened_plasma_energy_over_polarisations_eV": 2.52, "polarisation_of_plasmon_and_onset": "in the direction in which the crystal conducts best", "lowest_plasmon_eV": 11.32, "interband_onset_eV": null, "reflectance_percent": {"450 nm": 59, "550 nm": 57, "633 nm": 60, "650 nm": 60}, "permittivity_at_633_nm": {"ε1": -5.8, "ε2": 18}, "interband_ε2": {"0.5 eV": 78, "0.75 eV": 47, "1 eV": 34, "1.25 eV": 24, "1.5 eV": 22, "2 eV": 17, "3 eV": 9.4, "5 eV": 5.0}, "plasmonic_quality_−ε1/ε2_at_633_nm": 0.32, "colour_CIELAB": {"L*": 81, "a*": 2, "b*": 0, "C*": 2}, "sunlight_absorbed_by_an_opaque_piece_percent": 37, "daylight_through_a_10_nm_film_percent": 27, "width_of_hyperbolic_range_eV": 0.0, "absorption_of_a_small_sphere_in_water_um2_per_um3": {"400 to 700 nm": 20, "700 to 1350 nm": 5.6}, "mean_interband_ε2_from_800_to_2500_nm": 37}, "structure": {"cell": {"a": 16.303, "b": 5.12, "c": 6.487, "beta": 109.04}, "sites": [["Y", "2a", 0, 0, 0], ["Y", "4i", 0.2056, 0, 0.7897], ["Mg", "2c", 0, 0, 0.5], ["Mg", "4i", 0.1989, 0, 0.2977], ["Mg", "4i", 0.3936, 0, 0.6162], ["Mg", "4i", 0.4064, 0, 0.1324]], "relaxed_in": "r²SCAN", "starting_structure": "a calculated one from the Alexandria database"}, "ground_state": {"method": "r²SCAN", "program": "dft", "energy_above_hull_meV_per_atom": 30, "magnetic_order": "none"}, "notes_on_the_results": {"notes": ["The free electrons' plasma energy is 3.07 eV (3.5 at 31° from c, 3.1 at 50° from a and 2.5 along b). The plasmon is given for light polarised in the direction in which the crystal conducts best. With the transitions between bands, the lowest plasmon lies at 11.32 eV, where that polarisation's ε₁ rises through zero and ε₂, with the free electrons' part, is 0.14.", "For light polarised in the direction in which the crystal conducts best, the ε₂ of the transitions between bands is already over 1 at 0.3 eV, the lowest energy that is looked at, so no onset is given. A clear window, in which it stays under 1 just above the plasmon, is looked for only where the plasmon lies under 5 eV.", "At 633 nm, depending on the polarisation, the reflectance runs from 58 to 62%, a contrast of 4 points.", "The absorption of a small sphere of it in water has no strong, clear peak between 0.5 and 5 eV, but rises to 105 μm² per μm³ by 5 eV. The sphere's plasmon needs ε₁ near −3.5 and a small ε₂.", "From 1.36 eV to 1.59 eV, ε₁ is negative for one polarisation and positive for another. But to count as hyperbolic it has to be larger in size than ε₂ in both, and no such range is 0.05 eV wide. Within that stretch it comes nearest at 1.44 eV, where ε is −15 + 20i at 20° from a and 0.50 + 24i along b."]}, "run_times": {"this_property": ["r²SCAN single point with independent-particle optics (10 atoms, 243 k-points, 139 bands, k·p interpolation between the k-points): 20 s on 16 vCPUs (AMD EPYC)."]}}